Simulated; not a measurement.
{"formula": "KCu2Cl4", "space_group": "Fddd", "property": "Bader charges", "method": {"name": "r²SCAN+U+rVV10 (U = 3 eV on Cu), with Bader's analysis of the density", "program": "our DFT code", "known_error": "In our tests on over 100 crystals, our DFT code's and VASP's mean charges of an element differed by 0.01 e in the median, and by about 0.3 e at most, in perchlorates, where our DFT code's match a calculation with all the electrons."}, "notes": ["A Bader charge is not an oxidation state: in a salt it's usually smaller, and in an alloy it also counts how the atoms share the space.", "Our own script averages the atoms' charges, and gives any maximum of the density on a bond between two like atoms of a non-metal or metalloid to those atoms.", "Electrons between the atoms, as in an electride, count as an atom's unless the density has a maximum there.", "The remaining notes are on the crystal's structure and ground state.", "r²SCAN+U+rVV10 can choose the wrong magnetic order, or give one to a crystal that really has none."], "caution": "The crystal's structure or ground state is in some doubt; see the notes after the results.", "values": {"mean_charges_e": {"K": 0.86, "Cu": 0.82, "Cl": -0.63}, "mean_basin_volumes_Å3": {"K": 19.8, "Cu": 14.6, "Cl": 29.2}}, "structure": {"origin_choice": 2, "cell": {"a": 8.094, "b": 10.684, "c": 15.358}, "sites": [["K", "8a", 0.125, 0.125, 0.125], ["Cu", "16d", 0.5, 0.5, 0.5], ["Cl", "32h", 0.0314, 0.2861, 0.9732]], "relaxed_in": "r²SCAN+U+rVV10 (U = 3 eV on Cu)", "starting_structure": "a calculated one from the Alexandria database"}, "ground_state": {"method": "r²SCAN+U+rVV10", "program": "our DFT code", "energy_above_hull_meV_per_atom": 76, "magnetic_order": "ferromagnetic", "kind_of_order_is_decided_in_this_method": false}, "notes_on_the_results": {"notes": ["The remaining notes are on the crystal's structure and ground state.", "The magnetic order is undecided, since the lowest states are too close to rank with confidence.", "The crystal comes out as a metal with its U, which suits insulators: a U favours moments, and an order of charges or orbitals that would open a gap can be missed."]}, "run_times": {"this_property": ["Our DFT code, r²SCAN+U+rVV10 single point with Bader charges (14 atoms, 288 k-points, spin-polarised): 25 s on 16 vCPUs (AMD EPYC)."]}}